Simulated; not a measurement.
{"material": "amorphous SiO₂/largely crystalline HfO₂ with an oxide layer of 75% C and 25% Lu", "family": "dipole layers between amorphous silica and largely crystalline hafnia", "design": {"dopant": "Lu", "codopant": "C", "share": 75}, "added_cations_1e14_per_cm2": {"C": 5.44, "Lu": 1.81}, "method": "Learned potentials made this structure. NEP89 quenched the two films, and PET-MAD relaxed them, and then, with every mass set to 25 u, melted the middle of the stack at 5000 K, held it at 3200 K for 4.5 ps, cooled it to 1400 K in 9 ps and then to 100 K, and relaxed it. r²SCAN at 500 eV (PAW, Γ point, dipole correction) then relaxed it for up to 12 steps, towards 0.12 eV/Å. Atoms tagged 0 stayed where the potentials put them, and those tagged 2 moved as one body. The undoped stacks' and crystalline oxides' values were calculated beforehand in the DFT code, with the same PAW files. A threshold shift is the vacuum step of a blank, which is the same stack with a layer of HfO₂, less this stack's. In trials with C alone, no chain of bonds joined the silica to the hafnia in 12 of 16 cells. The shift of such a cell is that of two separate faces with the oxide between them, and not of a bonded gate stack. About half of the carbon was free CO₂.", "check_against_measurements": "This method missed its check: for six elements, differences between mean shifts were 0.32 V off, where 0.25 was allowed and predicting no change gives 0.44. That supports a large change's direction, and not its size. The other quantities are unchecked. No measured shift was compared for C. No measured shift was compared for Lu.", "limits": "There is no silicon channel, gate metal or fixed charge, and the layer was put at the interface by hand. The potentials have no explicit long-range electrostatics. PET-MAD's energies favour large dipoles more than r²SCAN's do, so it probably exaggerates differences between layers. The slab's free faces can set its gap. The melt's height is fixed by an assumed volume for each oxide, which the added thickness mostly repeats.", "note": "This is one small glass. Its step scatters from glass to glass by 0.6 to 1.2 V, depending on the layer, so only the mean of many is a prediction. A state's shares are as the DFT code divides it among the atoms, and another division would give other shares.", "zero_of_the_shifts": "The blank only adds HfO₂ to HfO₂, which should shift nothing, yet its vacuum step lies 0.26 ± 0.05 V from that of the stack with no layer, for an unknown cause. So the zero of these shifts is unsure by about that much, and those from the blank were mostly more negative than the measured ones.", "threshold_shift_of_all_cells_V": {"mean": -0.466, "standard_error": 0.112, "cells": 119, "mean_from_the_stack_with_no_layer": -0.196}, "r2SCAN": {"vacuum_step_hafnia_less_silica_eV": -1.169, "slab_gap_eV": 4.429, "highest_filled_state_shares": {"O": 0.96, "Si": 0.0, "Hf": 0.04, "C": 0.0, "Lu": 0.0}, "lowest_empty_state_shares": {"O": 0.41, "Si": 0.0, "Hf": 0.58, "C": 0.01, "Lu": 0.0}, "threshold_shift_V": 0.024, "largest_force_left_eV_per_angstrom": 0.193, "dopants": {"C": {"effective_coordination_number": 2.15, "oxygen_bond_angstrom": 1.179, "share_of_its_oxygens_on_Si": 0.0, "share_of_its_oxygens_on_Hf": 0.23}, "Lu": {"effective_coordination_number": 4.85, "oxygen_bond_angstrom": 2.164, "share_of_its_oxygens_on_Si": 0.25, "share_of_its_oxygens_on_Hf": 0.62}}, "Si_O_Si_bridges": 47, "oxygens_on_one_Si": 2, "O_O_bonds": 0}, "structure_from_the_learned_potentials": {"cell_angstrom": [10.5, 10.5, 30.0], "elements": "O O O O O O O O O Si O O Si Si O Si Si Si O O O O O O O Si O O O O O Si O O O O O O O O O O Si Si Si O Si O O O Si O O O Si Si O O Si Si Si O Si O Si Si O O Si O Si Si O Hf O O Hf Hf Hf O O Hf Hf O O O O Hf O O O O Hf Hf Hf Hf Hf O O O O Hf Hf O O O Hf O Hf O O O Hf Hf O O Hf O O Hf O Hf O O O Hf Hf O O O O O O Hf O O O O O O O O O O O O C O C O C O Lu O O C O C O O O O O O C O Lu", "tags": "01101110110101000101001000100111001000011100110111111101000100000100111121112212122111121122111111222112222212221121222222121221111122122212111111111111111111111111111", "positions_angstrom": [[2.528, 2.356, 7.757], [2.856, 8.137, 10.966], [9.49, 0.613, 10.621], [9.384, 2.866, 5.484], [2.628, 2.701, 12.247], [0.616, 4.466, 11.681], [1.78, 2.394, 15.509], [5.701, 1.542, 8.142], [4.11, 2.132, 10.165], [1.667, 7.943, 9.894], [9.777, 0.232, 5.754], [0.773, 6.751, 10.496], [1.121, 2.605, 8.531], [9.428, 1.01, 12.227], [4.651, 5.591, 5.214], [5.046, 5.304, 8.368], [5.757, 1.38, 6.529], [9.829, 9.755, 9.794], [10.267, 6.33, 7.569], [8.059, 1.876, 12.589], [6.161, 8.542, 7.872], [0.676, 4.146, 8.374], [4.781, 8.668, 12.719], [8.3, 8.687, 6.202], [2.06, 7.514, 8.355], [2.782, 2.344, 6.138], [6.566, 10.38, 11.972], [6.246, 7.569, 5.429], [6.214, 5.723, 7.336], [9.062, 8.618, 10.625], [0.907, 9.374, 9.858], [10.23, 5.667, 11.05], [2.756, 3.814, 5.45], [6.211, 10.37, 6.055], [6.718, 2.051, 10.421], [10.495, 1.789, 7.689], [9.468, 9.701, 8.208], [2.093, 6.323, 6.045], [4.251, 1.66, 5.916], [5.031, 9.136, 10.098], [1.203, 2.319, 10.106], [6.985, 7.296, 10.239], [6.706, 8.83, 6.375], [8.045, 3.649, 6.07], [4.015, 9.18, 11.368], [5.208, 2.009, 12.564], [3.29, 5.213, 6.033], [6.571, 9.68, 14.552], [0.132, 2.057, 12.504], [4.769, 6.649, 9.218], [3.822, 1.745, 11.704], [5.571, 4.049, 9.209], [7.391, 8.049, 12.74], [9.081, 6.376, 11.951], [1.117, 7.121, 7.084], [6.643, 1.495, 11.928], [1.428, 1.684, 5.489], [7.371, 4.934, 5.242], [9.78, 4.975, 8.336], [1.137, 2.923, 11.614], [6.162, 5.963, 5.731], [6.855, 2.518, 6.094], [9.676, 9.382, 6.637], [8.59, 4.231, 7.51], [10.389, 1.69, 6.058], [5.783, 7.922, 9.327], [3.717, 4.89, 7.563], [0.492, 8.458, 6.392], [6.286, 9.194, 13.048], [9.284, 5.142, 9.836], [5.513, 2.457, 9.436], [8.118, 7.572, 11.374], [3.548, 9.116, 24.786], [10.268, 4.268, 19.19], [5.244, 8.699, 19.379], [4.057, 9.779, 16.673], [1.799, 2.715, 24.356], [1.8, 7.964, 24.353], [8.239, 2.175, 17.694], [7.051, 6.675, 24.722], [0.238, 2.703, 20.295], [3.548, 5.3, 23.255], [5.299, 7.963, 24.354], [9.287, 8.048, 15.951], [7.961, 1.001, 16.145], [8.756, 5.805, 18.931], [8.691, 0.621, 18.993], [0.053, 0.05, 23.255], [0.452, 7.888, 20.619], [8.892, 8.345, 18.98], [0.047, 3.866, 24.779], [5.298, 9.43, 22.966], [1.719, 9.554, 20.574], [5.197, 1.121, 20.543], [5.285, 7.045, 20.714], [7.241, 9.566, 19.348], [6.566, 4.186, 19.506], [8.223, 3.133, 19.845], [0.05, 6.676, 24.722], [3.551, 1.426, 24.728], [1.8, 4.179, 22.964], [8.253, 7.321, 17.351], [3.587, 8.734, 18.162], [8.802, 9.434, 22.962], [1.802, 1.453, 22.774], [8.803, 6.705, 22.768], [8.799, 2.713, 24.349], [0.05, 9.117, 24.78], [9.258, 1.541, 20.695], [7.046, 3.864, 24.775], [5.296, 1.451, 22.768], [7.05, 1.424, 24.719], [9.02, 7.043, 20.593], [1.843, 6.278, 20.596], [5.299, 6.702, 22.77], [0.776, 4.394, 14.904], [5.298, 2.714, 24.349], [8.799, 4.182, 22.961], [8.805, 1.454, 22.766], [0.049, 5.299, 23.254], [1.802, 6.701, 22.77], [7.05, 0.048, 23.253], [0.046, 0.04, 21.156], [3.549, 3.867, 24.781], [0.563, 10.102, 16.021], [7.048, 5.299, 23.254], [3.549, 0.049, 23.259], [10.398, 5.436, 21.102], [5.187, 3.011, 20.19], [3.047, 7.888, 20.206], [3.7, 5.614, 21.146], [3.517, 0.109, 21.093], [1.802, 9.428, 22.962], [8.801, 7.966, 24.35], [7.175, 8.044, 20.809], [3.549, 6.674, 24.726], [0.05, 1.425, 24.725], [5.297, 4.18, 22.959], [2.055, 9.883, 18.725], [7.05, 9.115, 24.779], [7.019, 0.35, 21.088], [8.746, 5.424, 16.022], [9.839, 3.247, 17.532], [5.938, 0.664, 18.679], [7.925, 4.4, 14.12], [7.058, 8.977, 17.361], [1.27, 3.391, 15.215], [5.507, 5.965, 18.85], [2.271, 6.768, 13.724], [6.337, 6.416, 16.844], [5.338, 6.435, 17.605], [3.439, 0.164, 11.702], [8.734, 9.842, 15.044], [3.188, 6.065, 13.757], [6.828, 5.536, 21.063], [8.336, 4.921, 15.056], [4.96, 2.112, 15.624], [1.058, 9.108, 16.349], [6.762, 3.491, 17.648], [4.139, 4.241, 16.005], [1.633, 8.15, 16.67], [4.201, 6.884, 17.308], [1.415, 5.319, 18.94], [9.528, 10.274, 13.214], [4.554, 3.185, 15.828], [1.346, 7.472, 13.698], [5.9, 0.089, 16.459]]}, "structure_after_r2SCAN": {"cell_angstrom": [10.5, 10.5, 30.0], "elements": "O O O O O O O O O Si O O Si Si O Si Si Si O O O O O O O Si O O O O O Si O O O O O O O O O O Si Si Si O Si O O O Si O O O Si Si O O Si Si Si O Si O Si Si O O Si O Si Si O Hf O O Hf Hf Hf O O Hf Hf O O O O Hf O O O O Hf Hf Hf Hf Hf O O O O Hf Hf O O O Hf O Hf O O O Hf Hf O O Hf O O Hf O Hf O O O Hf Hf O O O O O O Hf O O O O O O O O O O O O C O C O C O Lu O O C O C O O O O O O C O Lu", "tags": "01101110110101000101001000100111001000011100110111111101000100000100111121112212122111121122111111222112222212221121222222121221111122122212111111111111111111111111111", "positions_angstrom": [[2.528, 2.356, 7.757], [2.869, 8.125, 10.958], [9.467, 0.561, 10.636], [9.384, 2.866, 5.484], [2.63, 2.661, 12.255], [0.594, 4.4, 11.695], [1.917, 2.284, 15.761], [5.701, 1.542, 8.142], [4.125, 2.146, 10.172], [1.671, 7.91, 9.903], [9.777, 0.232, 5.754], [0.812, 6.692, 10.516], [1.121, 2.605, 8.531], [9.421, 0.955, 12.243], [4.651, 5.591, 5.214], [5.046, 5.304, 8.368], [5.757, 1.38, 6.529], [9.821, 9.717, 9.797], [10.267, 6.33, 7.569], [8.076, 1.864, 12.584], [6.161, 8.542, 7.872], [0.676, 4.146, 8.374], [4.778, 8.64, 12.716], [8.3, 8.687, 6.202], [2.06, 7.514, 8.355], [2.782, 2.344, 6.138], [6.577, 10.36, 12.007], [6.246, 7.569, 5.429], [6.214, 5.723, 7.336], [9.059, 8.557, 10.596], [0.894, 9.33, 9.877], [10.243, 5.624, 11.06], [2.756, 3.814, 5.45], [6.211, 10.37, 6.055], [6.726, 2.026, 10.424], [10.495, 1.789, 7.689], [9.468, 9.701, 8.208], [2.093, 6.323, 6.045], [4.251, 1.66, 5.916], [5.064, 9.119, 10.11], [1.2, 2.293, 10.101], [6.992, 7.241, 10.207], [6.706, 8.83, 6.375], [8.045, 3.649, 6.07], [4.028, 9.163, 11.362], [5.222, 1.992, 12.563], [3.29, 5.213, 6.033], [6.582, 9.552, 14.567], [0.159, 1.964, 12.508], [4.757, 6.648, 9.213], [3.839, 1.732, 11.703], [5.587, 4.049, 9.202], [7.379, 7.994, 12.705], [9.092, 6.336, 11.955], [1.117, 7.121, 7.084], [6.656, 1.474, 11.935], [1.428, 1.684, 5.489], [7.371, 4.934, 5.242], [9.78, 4.975, 8.336], [1.138, 2.865, 11.624], [6.162, 5.963, 5.731], [6.855, 2.518, 6.094], [9.676, 9.382, 6.637], [8.59, 4.231, 7.51], [10.389, 1.69, 6.058], [5.791, 7.903, 9.321], [3.717, 4.89, 7.563], [0.492, 8.458, 6.392], [6.29, 9.143, 13.045], [9.292, 5.13, 9.838], [5.527, 2.458, 9.44], [8.12, 7.513, 11.351], [3.556, 8.918, 24.792], [10.286, 4.048, 19.202], [5.248, 8.478, 19.361], [4.059, 9.575, 16.702], [1.807, 2.517, 24.362], [1.808, 7.766, 24.36], [8.269, 1.979, 17.704], [7.059, 6.477, 24.728], [0.248, 2.477, 20.297], [3.556, 5.102, 23.261], [5.307, 7.765, 24.36], [9.306, 7.794, 15.958], [8.005, 0.784, 16.171], [8.743, 5.571, 18.922], [8.694, 0.41, 18.999], [0.06, -0.148, 23.261], [0.448, 7.671, 20.629], [8.881, 8.111, 18.992], [0.055, 3.668, 24.785], [5.306, 9.232, 22.972], [1.718, 9.346, 20.579], [5.203, 0.936, 20.553], [5.285, 6.849, 20.723], [7.244, 9.35, 19.355], [6.606, 3.996, 19.498], [8.249, 2.93, 19.835], [0.058, 6.478, 24.728], [3.558, 1.228, 24.734], [1.808, 3.981, 22.97], [8.254, 7.102, 17.352], [3.563, 8.503, 18.165], [8.809, 9.236, 22.968], [1.809, 1.255, 22.78], [8.81, 6.507, 22.774], [8.807, 2.515, 24.355], [0.058, 8.919, 24.786], [9.261, 1.326, 20.704], [7.054, 3.666, 24.781], [5.304, 1.253, 22.774], [7.058, 1.226, 24.725], [9.006, 6.816, 20.6], [1.845, 6.068, 20.608], [5.307, 6.504, 22.776], [0.806, 4.113, 14.868], [5.305, 2.516, 24.355], [8.806, 3.984, 22.967], [8.813, 1.256, 22.772], [0.056, 5.101, 23.26], [1.81, 6.503, 22.777], [7.057, -0.15, 23.259], [0.05, -0.165, 21.161], [3.557, 3.669, 24.788], [0.739, 9.732, 15.722], [7.056, 5.101, 23.26], [3.557, -0.149, 23.266], [10.397, 5.219, 21.104], [5.237, 2.822, 20.2], [3.053, 7.686, 20.214], [3.708, 5.423, 21.153], [3.524, -0.095, 21.087], [1.81, 9.23, 22.968], [8.808, 7.768, 24.356], [7.176, 7.849, 20.83], [3.557, 6.476, 24.732], [0.057, 1.227, 24.732], [5.305, 3.983, 22.966], [2.022, 9.638, 18.716], [7.058, 8.917, 24.785], [7.019, 0.146, 21.09], [8.589, 5.161, 15.868], [9.864, 3.05, 17.527], [5.938, 0.458, 18.686], [7.155, 4.195, 14.324], [7.088, 8.773, 17.341], [1.35, 3.197, 15.324], [5.54, 5.772, 18.858], [2.52, 6.445, 13.501], [6.321, 6.224, 16.834], [5.337, 6.231, 17.614], [3.463, 0.15, 11.686], [8.754, 9.625, 15.066], [3.368, 5.683, 13.296], [6.862, 5.342, 21.067], [7.858, 4.675, 15.099], [5.038, 1.913, 15.616], [1.201, 8.776, 16.191], [6.781, 3.288, 17.639], [4.331, 4.107, 15.839], [1.718, 7.839, 16.648], [4.185, 6.649, 17.335], [1.432, 5.102, 18.953], [9.477, 10.218, 13.233], [4.698, 3.022, 15.746], [1.664, 7.204, 13.706], [5.907, -0.105, 16.502]]}, "run_times": ["melt and quench of 2 cells with the learned potential PET-MAD, 64 runs (167 atoms): 2,391 to 5,762 s each on 4 vCPUs (AMD EPYC, Intel Xeon).", "r²SCAN relaxation, 122 runs (167 atoms): 195 to 1,183 s each on 16 vCPUs (AMD EPYC, Intel Xeon).", "HSE06 single point, 4 runs (167 atoms): 502 to 599 s each on 16 vCPUs (AMD EPYC).", "r²SCAN relaxation (167 atoms): 534 s on 16 vCPUs (AMD EPYC)."]}